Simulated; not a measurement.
{"formula": "SrHfO3", "space_group": "R-3", "property": "elastic stiffness", "method": {"name": "r²SCAN, from the stresses under strains of about 1% with the atoms relaxed, at 0 K", "program": "dft", "known_error": "In our tests of r²SCAN on semiconductors and insulators without moments, the bulk modulus was typically 6% from the measured one (167 crystals), and the shear modulus 4%, mostly too high (57)."}, "notes": ["The constants are the independent ones, in Voigt's notation, with x along a and y in the plane of a and b.", "The first three moduli are a polycrystal's, as Hill's means of Reuss's and Voigt's bounds, and they give the sound speeds and the Debye temperature. The hydrostatic bulk modulus is a single crystal's, in the limit of zero pressure. The minimum conductivity is Cahill's estimate of what vibrations alone would carry in the same solid fully disordered, at high temperature, and isn't the crystal's.", "An elastically stable crystal can still have unstable vibrations.", "The values leave out spin–orbit coupling.", "The remaining notes are on the crystal's structure and ground state.", "The gap in r²SCAN is typically 20 to 30% too narrow, by our tests."], "caution": "The crystal's structure or ground state is in some doubt; see the notes after the results.", "values": {"bulk_modulus_GPa": 128, "shear_modulus_GPa": 54.3, "young_modulus_GPa": 143, "poisson_ratio": 0.31, "elastically_stable": true, "elastic_constants_GPa": {"C11": 244, "C12": 125, "C13": 73.0, "C33": 164, "C44": 50.2, "C14": 7.8, "C15": 15.9}, "density_g_per_cm3": 7.05, "hydrostatic_bulk_modulus_GPa": 123, "bulk_modulus_bounds_GPa": [123, 133], "shear_modulus_bounds_GPa": [51.1, 57.5], "universal_anisotropy_index": 0.7, "bulk_over_shear_modulus": 2.36, "young_moduli_along_x_y_z_GPa": [158, 158, 135], "linear_compressibilities_along_x_y_z_per_TPa": [1.83, 1.83, 4.47], "longitudinal_sound_speed_km_per_s": 5.33, "transverse_sound_speed_km_per_s": 2.78, "mean_sound_speed_km_per_s": 3.11, "debye_temperature_K": 377, "minimum_lattice_thermal_conductivity_W_per_m_K": 1.0}, "measured": ["Measured on SrHfO3 (orthorhombic perovskite, Pnma): Debye temperature 490 K (ceramic, from elastic constants, 91% dense, ultrasonic pulse-echo).", "Measured on SrHfO3 (perovskite, Pnma): Young's modulus 194 GPa.", "Measured on SrHfO3 (Pnma): Young's modulus 219.8 GPa (polycrystal).", "Measured on SrHfO3 (orthorhombic perovskite, Pnma): density 7.6 g/cm³.", "Measured on SrHfO3 (perovskite): density 7.74 g/cm³ (from unit-cell volume).", "Measured on SrHfO3 (orthorhombic perovskite, Pnma): longitudinal speed of sound 6118 m/s (ceramic, 298 K, 91% dense, ultrasonic pulse-echo).", "Measured on SrHfO3 (orthorhombic perovskite, Pnma): shear modulus 87.9 GPa (ceramic, 298 K, 91% dense, ultrasonic pulse-echo).", "Measured on SrHfO3 (orthorhombic perovskite, Pnma): transverse speed of sound 3531 m/s, or 3.531 km/s (ceramic, 298 K, 91% dense, ultrasonic pulse-echo).", "Measured on SrHfO3 (orthorhombic perovskite, Pnma): transverse speed of sound 3531 m/s (ceramic, 298 K, 91% dense, ultrasonic pulse-echo)."], "structure": {"cell": {"a": 5.648, "c": 16.065}, "sites": [["Sr", "6c", 0, 0, 0.134], ["Hf", "6c", 0, 0, 0.3456], ["O", "18f", 0.0153, 0.4059, 0.9264]], "relaxed_in": "r²SCAN", "starting_structure": "a calculated one from the Open Quantum Materials Database"}, "ground_state": {"method": "r²SCAN", "program": "dft", "energy_above_hull_meV_per_atom": 86, "magnetic_order": "none"}, "notes_on_the_results": {"notes": ["The remaining notes are on the crystal's structure and ground state.", "The crystal lies 86 meV per atom above another structure of this formula, one from the Materials Project in space group Pnma."]}, "run_times": {"this_property": ["r²SCAN relaxation in a fixed cell for the elastic constants, 4 runs (10 atoms, 5×5×5 k-mesh): from 14 s (4 steps) to 31 s (5 steps) on 16 vCPUs (Intel Xeon), summing to 76 s.", "r²SCAN relaxation in a fixed cell for the elastic constants (10 atoms, 5×5×5 k-mesh, 3 steps): 20 s on 4 vCPUs (Intel Xeon).", "Together these used 22 vCPU-minutes."]}}